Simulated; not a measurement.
{"formula": "GaS", "space_group": "R3m", "property": "piezoelectric response", "method": {"name": "r²SCAN+rVV10, from the Berry phases and stresses of strained cells, the Born charges and the vibrations at Γ, at 0 K, with the response to a field in r²SCAN", "program": "dft", "known_error": "In our tests of r²SCAN on three crystals like wurtzite, d₃₃ was 2 to 20% from the measured one, and a soft crystal's coefficients, or those whose electrons' and atoms' parts largely cancel, can be much further off."}, "notes": ["The coefficients are the independent ones of one domain, in Voigt's notation, with x along a and y in the plane of a and b. e is for a held strain, and d for a free crystal. Both change sign in the inverted crystal.", "The remaining notes are on the crystal's structure and ground state.", "The gap in r²SCAN+rVV10 is typically 20 to 30% too narrow, by our tests."], "caution": "Some of these results are doubtful; see the notes after them.", "structure": {"cell": {"a": 3.58, "c": 23.282}, "sites": [["Ga", "3a", 0, 0, 0], ["Ga", "3a", 0, 0, 0.1047], ["S", "3a", 0, 0, 0.2874], ["S", "3a", 0, 0, 0.484]], "relaxed_in": "r²SCAN+rVV10", "starting_structure": "a calculated one from the Alexandria database"}, "values": {"largest_longitudinal_e_C_per_m2": 0.16, "largest_longitudinal_d_pC_per_N": 1.9, "largest_shear_d_pC_per_N": 3.6, "size_of_hydrostatic_d_pC_per_N": 0.5, "largest_longitudinal_g_mV_m_per_N": 23.7, "largest_thickness_coupling_k2_percent": 0.2, "largest_shear_thickness_coupling_k2_percent": 0.6, "largest_clamped_film_e31f_C_per_m2": 0.18, "largest_harvesting_figure_GPa": 0.4, "e_C_per_m2": {"e15": 0.03, "e22": -0.15, "e31": 0.01, "e33": 0.02}, "d_pC_per_N": {"d15": 1.8, "d22": -1.6, "d31": 0.0, "d33": 0.4}, "elastic_constants_GPa": {"C11": 125, "C12": 32.8, "C13": 10.7, "C33": 34.5, "C44": 10.4, "C14": 2.8}}, "ground_state": {"method": "r²SCAN+rVV10", "program": "dft", "energy_above_hull_meV_per_atom": 0, "magnetic_order": "none"}, "notes_on_the_results": {"notes": ["The longitudinal e is largest in size along (x, y, z) = (0.00, −0.99, 0.14), at +0.16 C/m². Of that, +0.65 comes from the electrons with the atoms held, and −0.49 from the atoms' shifts, to which the vibration at 296 cm⁻¹ (69% S and 31% Ga, by kinetic energy) gives −0.53.", "A plate's most nearly longitudinal thickness vibration has a coupling k² of up to 0.2%, with the plate's normal along (x, y, z) = (0.00, −0.95, 0.32). Along it, the static permittivity with the cell held is 9.0, and the stiffness against stretching is 110 GPa. A shear thickness vibration's k² is up to 0.6%, with the normal along a. Its motion is along (x, y, z) = (0.00, 1.00, 0.08), with an e of 0.15 C/m² in size and a stiffness at zero field of 46.4 GPa. The static permittivity along that normal is 9.5.", "In a film that its substrate holds in the plane, the transverse coefficient e₃₁,f, which is the charge on its faces for a stretch in the plane, is up to 0.18 C/m² in size, with the film's normal along (x, y, z) = (0.00, −1.00, 0.08). With that normal, e₃₁,f is −0.18 C/m² for a stretch along (x, y, z) = (1.00, 0.00, 0.00), against −0.02 for one across that. Of the −0.18, −0.84 comes from the electrons with the atoms held, and +0.66 from the atoms' shifts, to which the vibration at 296 cm⁻¹ (69% S and 31% Ga, by kinetic energy) gives +0.57. The harvesting figure e₃₁,f²/ε is up to 0.40 GPa, with the normal along (x, y, z) = (0.00, −0.99, 0.13), where the film's relative permittivity is 9.4.", "In size, the largest longitudinal d is 1.9 pC/N, along (x, y, z) = (0.00, −0.95, 0.31). The largest voltage coefficient g of a plate with electrodes on its faces, which is d over the free crystal's permittivity, both along its normal, is 23.7 mV m/N, along (x, y, z) = (0.00, −0.91, 0.42). The largest shear coefficient of any cut is 3.6 pC/N in size, with the field along a, and the shear in a plane that contains the field. The hydrostatic coefficient, which is the polarisation that an equal pressure on all sides gives, is 0.5 pC/N in size. For a field along the polar axis, in whichever sense gives the larger result, the least of the three principal strain coefficients is 0.0 pC/N. That is no further from zero than its error of 0.8 pC/N, so its sign isn't settled.", "The electrons' and the atoms' parts largely cancel, so e and the figures that follow from it are rough."]}, "run_times": {"this_property": ["r²SCAN+rVV10 finite-difference Γ-point phonons with their ground state (4 atoms, 242 k-points): 13 s on 16 vCPUs (AMD EPYC).", "r²SCAN DFPT permittivity and Born charges with their ground state (4 atoms, 242 k-points, 512-point k-mesh for the density and further k-points of its own for the field's response): 40 s on 4 vCPUs (AMD EPYC).", "r²SCAN+rVV10 single point with Berry-phase polarisation, 5 runs (4 atoms, 7×7×7 k-mesh): 19 to 42 s each on 4 vCPUs (AMD EPYC), summing to 2.8 min.", "Together these used 17 vCPU-minutes."]}}